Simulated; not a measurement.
{"formula": "K3BP2", "space_group": "C2/c", "property": "effective masses", "method": {"name": "r²SCAN+rVV10 without spin–orbit coupling or phonons, as the bare bands' conductivity masses, averaged over each edge's carriers at 300 K", "program": "The DFT code and BoltzTraP2 26.3.1", "known_error": "In our tests against HSE06 with spin–orbit coupling, r²SCAN's mean masses were 8% off for the electrons of 12 semiconductors and 13% off for the holes of nine, which were mostly too light."}, "notes": ["A carrier's mass is the harmonic mean over directions.", "The distance to the next band is the least at one k-point, among the states within 0.1 eV of the edge.", "Coordinates of k are in the reciprocal axes of the conventional cell.", "The remaining notes are on the crystal's structure and ground state.", "The gap in r²SCAN+rVV10 is typically 20 to 30% too narrow, by our tests."], "structure": {"cell": {"a": 9.245, "b": 8.787, "c": 8.996, "beta": 111.52}, "sites": [["K", "4e", 0, 0.152, 0.25], ["K", "8f", 0.2049, 0.4492, 0.9829], ["B", "4e", 0, 0.7826, 0.25], ["P", "8f", 0.1279, 0.2217, 0.6443]], "relaxed_in": "r²SCAN+rVV10", "starting_structure": "a measured one from the Crystallography Open Database"}, "values": {"electron_mass_mₑ": 0.69, "electron_masses_by_direction_mₑ": {"along [10−1]": 0.37, "at 3° from [101]": 0.93, "along b": 1.9}, "electron_density_of_states_mass_mₑ": 1.3, "effective_density_of_conduction_states_at_300_K_per_cm3": 3.9e+19, "conduction_bottom_at": "near k = (0.58, 0, −0.45)", "distance_to_the_next_conduction_band_eV": 0.4, "hole_mass_mₑ": 1.6, "hole_masses_by_direction_mₑ": {"at 12° from [10−1]": 1.1, "along b": 1.9, "at 13° from [101]": 2.4}, "hole_density_of_states_mass_mₑ": 1.7, "effective_density_of_valence_states_at_300_K_per_cm3": 5.7e+19, "valence_top_at": "zone-boundary point k = (0, 1, 0)", "distance_to_the_next_valence_band_eV": 0.01}, "ground_state": {"method": "r²SCAN+rVV10", "program": "dft", "energy_above_hull_meV_per_atom": 0, "magnetic_order": "none"}, "run_times": {"this_property": ["r²SCAN+rVV10 single point with band energies, 6 runs (12 atoms, 32 k-points): from 6 s (bands at 44 k-points) to 17 s (bands at 285 k-points) on 16 vCPUs (AMD EPYC), summing to 74 s.", "r²SCAN+rVV10 single point with band energies (12 atoms, 32 k-points, bands at 1 k-point): 9 s on 4 vCPUs (AMD EPYC).", "BoltzTraP2, band interpolation and Boltzmann transport (12 atoms, 6 bands, 815 irreducible k-points): 29 s on 4 vCPUs (AMD EPYC).", "Together these used 22 vCPU-minutes."]}}